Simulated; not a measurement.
{"formula": "Ba2GaAl3", "space_group": "Pmm2", "property": "Bader charges", "method": {"name": "r²SCAN, with Bader's analysis of the density", "program": "our DFT code", "known_error": "In our tests on over 100 crystals, our DFT code's and VASP's mean charges of an element differed by 0.01 e in the median, and by about 0.3 e at most, in perchlorates, where our DFT code's match a calculation with all the electrons."}, "notes": ["Sites are numbered by element in the order of the structure's list, and are given only where an element's atoms differ by 0.05 e or more.", "A Bader charge is not an oxidation state: in a salt it's usually smaller, and in an alloy it also counts how the atoms share the space.", "Our own script averages the atoms' charges, and gives any maximum of the density on a bond between two like atoms of a non-metal or metalloid to those atoms.", "Electrons between the atoms, as in an electride, count as an atom's unless the density has a maximum there."], "caution": "The crystal's structure or ground state is in some doubt; see the notes after the results.", "structure": {"cell": {"a": 4.533, "b": 5.158, "c": 7.867}, "sites": [["Ba", "1a", 0, 0, 0], ["Ba", "1c", 0.5, 0, 0.4949], ["Ga", "1b", 0, 0.5, 0.3309], ["Al", "1b", 0, 0.5, 0.6593], ["Al", "1d", 0.5, 0.5, 0.1679], ["Al", "1d", 0.5, 0.5, 0.8306]], "relaxed_in": "r²SCAN", "starting_structure": "a calculated one from the Alexandria database"}, "values": {"mean_charges_e": {"Ba": 1.22, "Ga": -1.7, "Al": -0.25}, "charges_of_unlike_sites_e": {"Al1": -0.24, "Al2": 0.1, "Al3": -0.6}, "mean_basin_volumes_Å3": {"Ba": 30.6, "Ga": 37.5, "Al": 28.4}}, "ground_state": {"method": "r²SCAN", "program": "our DFT code", "energy_above_hull_meV_per_atom": 25, "magnetic_order": "ferrimagnetic"}, "notes_on_the_results": {"notes": ["The remaining notes are on the crystal's structure and ground state.", "DFT often gives a metal weak moments that the real one lacks, so this one's may not be real."]}, "run_times": {"this_property": ["Our DFT code, r²SCAN single point with Bader charges (6 atoms, 490 k-points, spin-polarised): 82 s on 4 vCPUs (AMD EPYC)."]}}